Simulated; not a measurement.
{"formula": "CdIn4As4S", "space_group": "R3m", "property": "point defect", "of": {"defect": "Cd on In's site", "site": ["In", "3a", 0, 0, 0.3983]}, "method": {"name": "HSE06 supercell at one k-point, with the atoms held where r²SCAN+rVV10 left them after a search in PBEsol, and corrected for its size", "program": "VASP 6.6.1, with our DFT code for the band gap and the permittivities, and pydefect 0.10.1 for the correction", "known_error": "This sort of defect wasn't checked systematically, but donors' levels deeper than 0.1 eV were 0.3 eV from measured ones on average, and anion vacancies' 0.5 eV."}, "notes": ["Only the nearest neighbours are listed, so longer bonds may be left out.", "A shallow level's depth isn't the hybrid's own, since the model takes its mass and permittivity from the study in r²SCAN."], "caution": "Some of these results are doubtful; see the notes after them.", "values": {"host_band_gap_eV": 0.47, "stable_charges": [0, -1], "transition_levels": [{"charges": "0/-1", "above_valence_band_eV": 0.04, "below_conduction_band_eV": 0.44, "kind": "shallow acceptor"}]}, "structure": {"cell": {"a": 4.275, "c": 52.262}, "sites": [["Cd", "3a", 0, 0, 0], ["In", "3a", 0, 0, 0.1996], ["In", "3a", 0, 0, 0.3983], ["In", "3a", 0, 0, 0.6003], ["In", "3a", 0, 0, 0.7988], ["As", "3a", 0, 0, 0.1489], ["As", "3a", 0, 0, 0.5496], ["As", "3a", 0, 0, 0.7481], ["As", "3a", 0, 0, 0.9504], ["S", "3a", 0, 0, 0.3504]], "relaxed_in": "r²SCAN+rVV10", "starting_structure": "a calculated one from the Materials Project"}, "ground_state": {"method": "r²SCAN+rVV10", "program": "our DFT code", "energy_above_hull_meV_per_atom": 13, "magnetic_order": "none"}, "notes_on_the_results": {"notes": ["Charges from +1 to −1 were calculated, in a supercell of 70 atoms whose images lie 11.3 Å apart. There, at one mean-value k-point, away from Γ, VASP relaxed twelve defect structures with PBEsol, and then, with r²SCAN+rVV10, the best at each charge that the defect held. A relaxation stops, often at its first step in the second functional, once it is predicted to gain under 4 meV more in the first or 8 meV in the second, and that gain is counted. One that runs out of steps may have up to 50 meV left. The size correction (after Kumagai and Oba) uses a static permittivity of 12.6 to 12.9 by axis, from our DFT code's perturbation theory with r²SCAN. That functional gives this crystal a direct gap of only 0.19 eV, so the permittivity is a rough one, from a coarse k-mesh that avoids the points of high symmetry. Of three sites it is on the one that is lowest at a charge of −1, by 0.27 and 0.48 eV in PBEsol. Its other charges were started only there, and on another site its levels may differ. Of the four sites that In has, only three were calculated.", "VASP then ran HSE06 on two of the defect's structures and on the perfect cell, with the atoms held. Those are the states that were stable in r²SCAN or might become so, and the hybrid hasn't tested any other charge. The valence-band top is the perfect cell's highest level, moved by r²SCAN's step from its k-point to the true top, and the gap of 0.5 eV is HSE06's by our DFT code.", "As the Fermi level rises through the gap, the defect's charge goes from 0 to −1. (0/−1) is shallow: no deeper state of its hole was found, and a hydrogen-like model with a calculated band mass of 0.44 free-electron masses binds it by roughly 0.036 eV. No positive state was found to be stable in the gap.", "Counting from the valence-band top, the study from r²SCAN+rVV10's energies, in the same gap, has (0/−1) shallow, about 0.036 eV from the valence-band top by a hydrogen-like model.", "At a charge of −1, it has 1 S at 2.52 Å and 3 As at 2.62 Å, where In had 1 S at 2.51 Å and 3 As at 2.61 Å.", "In HSE06 some of the charge is in a band at a charge of 0, so that state is left out.", "These further numbers aren't settled. A state at a charge of 0 isn't counted, since some of the charge is in a band. If it is counted, then by HSE06's own states, at 0 and −1, (0/−1) lies 0.06 eV inside the valence band. The energy of so spread a hole depends on the cell. At its one k-point, the perfect crystal's highest filled level lies 0.20 eV below the valence-band top, and the hole gains up to 0.07 eV by exchange with itself.", "The remaining notes are on the crystal's structure and ground state.", "In r²SCAN+rVV10, a gap as narrow as this crystal's is often half the real one, or less."]}, "run_times": {"this_property": ["Our DFT code, r²SCAN single point, 2 runs (10 atoms): 8 s (49 k-points) and 16 s (169 k-points) on 4 vCPUs (AMD EPYC).", "Our DFT code, r²SCAN single point with band energies, 4 runs (10 atoms, 100 k-points): from 12 s (bands at 8 k-points) to 32 s (bands at 55 k-points) on 4 vCPUs, summing to 70 s.", "Our DFT code, HSE06 single point (10 atoms, 64 k-points): 59 s on 16 vCPUs (AMD EPYC).", "Our DFT code, HSE06 single point with band energies (10 atoms, 64 k-points, bands at 3 k-points): 1.8 min on 16 vCPUs (AMD EPYC).", "Our DFT code, r²SCAN DFPT permittivity and Born charges with their ground state (10 atoms, 25 k-points): 3.0 min on 4 vCPUs (AMD EPYC 9R45).", "Our DFT code, r²SCAN DFPT Γ-point phonons with their ground state (10 atoms, 25 k-points): 42 min on 4 vCPUs (Intel Xeon 6975P-C).", "pydefect, finite-size charge corrections, 12 runs: 2 to 4 s each on 4 vCPUs (AMD EPYC), summing to 28 s.", "Its runs, timed or not, include those on the perfect crystal, and the semilocal search for the defect's structures."]}}